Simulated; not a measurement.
{"material": "amorphous Ga₀.₇Ti₀.₃O₁.₆₅ on Ge", "family": "amorphous insulators on silicon, germanium and other cubic channels", "design": {"channel": "Ge", "host": "Ga", "guest": "Ti", "share": 0.3, "nitrogen": 0}, "what": "band alignment of amorphous Ga₀.₇Ti₀.₃O₁.₆₅ and Ge(001), as the mean of 10 stacks", "method": "A stack is periodic, with two abrupt interfaces on Ge(001), and has no native oxide, interlayer, hydrogen or fixed charge. The insulator has just enough extra anions to take the electrons of the faces' cut bonds. The insulator was melted and quenched between the faces by the learned potential PET-MAD, with every mass set to 25 u, under restraints that keep the channel whole, its back bonds free of anions, the anions apart and the film unpolarised. Then r²SCAN relaxed it for up to about eight steps at one k-point, with the channel's inner planes held, and lined up the two sides by the potentials at their atoms. The insulator's edges are medians over 6 cells of the glass alone, which PET-MAD quenched and r²SCAN relaxed. They are from PBE0 with 1/ε∞ of exact exchange, in one snapshot of PET-MAD's zero-point and 300 K vibrations. The channel's edges are HSE06's at r²SCAN's lattice, with the valence edge raised as spin–orbit coupling raises r²SCAN's. The code is our DFT code, but for the channel's lattice and spin–orbit shift and the glass's ε∞, which are VASP's. The optical permittivity is from r²SCAN in VASP.", "check_against_measurements": {"summary": "This method failed its check, against internal photoemission from one group on 12 channels and photoemission from seven groups on silicon. Between channels, a change in the insulator's conduction edge over the channel's valence edge was 0.68 eV off (root mean square), where 0.5 was allowed and predicting no change gives 0.70. A change of insulator was 0.69 eV off for electrons, against 0.64, and 0.87 for holes, against 0.92. Without silica, both were about twice as far off as predicting no change. Against internal photoemission, the conduction edges of insulators other than silica lay 0.5 eV too low on silicon, on average, and 0.5 eV too high on germanium. Barriers for holes were 0.7 eV too high on average, and Al₂O₃'s and HfO₂'s on silicon 0.9 to 2.3 eV too high. Nine of the alloy channels weren't compared, SiGe among them. The channel's gap, which the barrier for electrons subtracts, is unchecked, as are the density, the permittivity and the bonds.", "properties": {}}, "caveats": ["The potential feels no long-range field, and it sets where the ions near the interface end up, and so the interface's dipole. Melting eight pairs again in r²SCAN moved their mean barriers by up to 0.7 eV, and the standard errors leave that out.", "A stack has a gap if r²SCAN gives it over 0.3 eV at its one k-point. The others are averaged in, and the mean is unsound if they are the majority.", "By our own rule, a cell is partly crystallised if its cations' strongest Bragg peak is over half a perfect crystal's. Glassy ones have 0.15 to 0.4 of it, and some lie between.", "The hybrid's gaps of these glasses can miss those of real films by about 2 eV either way. Silica's is 9.9 eV against a measured 8.9 (Afanas'ev and Stesmans, 2000)."], "percent_of_stacks_with_a_gap": 100.0, "channel_gap_ev": 0.618, "values": {"electron_barrier_ev": 1.002, "hole_barrier_ev": 3.605, "insulator_gap_ev": 5.225, "density_g_cm3": 4.317, "optical_permittivity": 3.647}, "standard_errors_of_sampling": {"electron_barrier_ev": 0.14, "hole_barrier_ev": 0.135, "insulator_gap_ev": 0.116, "density_g_cm3": 0.049, "optical_permittivity": 0.052}, "standard_deviation_between_stacks_ev": 0.384, "with_the_glass_edges_from": {"r2scan": {"electron_barrier_ev": 0.251, "hole_barrier_ev": 2.499}, "hse06": {"electron_barrier_ev": 0.666, "hole_barrier_ev": 3.236}, "dielectric_dependent_pbe0_at_rest": {"electron_barrier_ev": 1.093, "hole_barrier_ev": 3.813}}, "partly_crystallised_but_counted_with_the_rest": {"stacks": "0 of 10", "cells_of_the_glass": "0 of 6"}, "definitions": "The barrier for holes is the channel's valence edge less the insulator's, and that for electrons is the insulator's conduction edge less the channel's. By our own rule, the glass's valence edge passes over one filled level for every 20 anions, which in oxides usually puts it 0.2 to 0.7 eV under the highest, and with nitrogen can put it further. Its conduction edge passes over up to as many empty levels that are spread over fewer than ten atoms.", "run_times": ["r²SCAN and HSE06 on the channel's crystal in our DFT code (8 atoms): 44 s on 16 vCPUs (Intel Xeon).", "melt, quench and vibrations of the glass with PET-MAD, 6 runs (114 atoms): 1,312 to 3,942 s each on 4 vCPUs (AMD EPYC, Intel Xeon).", "r²SCAN relaxation of the glass in our DFT code, 6 runs (114 atoms): 257 to 960 s each on 16 vCPUs (AMD EPYC, Intel Xeon).", "levels of the glass in our DFT code, once with HSE06 and twice with dielectric-dependent PBE0, 6 runs (114 atoms): 387 to 901 s each on 16 vCPUs (AMD EPYC, Intel Xeon).", "melt and quench of the insulator on the channel with PET-MAD, 10 runs (247 atoms): 592 to 2,670 s each on 16 vCPUs (AMD EPYC, Intel Xeon).", "r²SCAN relaxation of the stack in our DFT code, 10 runs (247 atoms): 220 to 1,071 s each on 16 vCPUs (AMD EPYC, Intel Xeon)."]}